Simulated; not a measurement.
{"formula": "LiBaTe2", "space_group": "P4/nmm", "property": "electric field gradients and quadrupole couplings", "method": {"name": "r²SCAN+rVV10", "program": "dft", "known_error": "In our tests on 74 crystals, 83 quadrupole couplings of various elements lay typically 10% from the measured ones, and within 25% four times in five, though small ones can be far off."}, "notes": ["The gradients are for atoms at rest. Vzz is the tensor's principal value of largest size. A coupling is the size of eQVzz/h, for the isotope's tabulated quadrupole moment Q (Stone, IAEA, INDC(NDS)-0833, 2021). A site's number counts its element's sites in the structure's order.", "Spin–orbit coupling is left out, which can move the gradients at and beside Te. In our tests it moved some heavy elements' by next to nothing, and Bi's in Bi₂Se₃ by over half."], "caution": "Some of these results are doubtful; see the notes after them.", "values": {"sites": {"Li": {"Vzz_1e21_V_per_m2": 0.03}, "Ba": {"Vzz_1e21_V_per_m2": 0.22, "asymmetry": 0.0, "isotope": "137Ba", "quadrupole_coupling_size_MHz": 1.27, "highest_NQR_line_MHz": 0.633}, "Te1": {"Vzz_1e21_V_per_m2": -35.8, "asymmetry": 0.0}, "Te2": {"Vzz_1e21_V_per_m2": -2.72, "asymmetry": 0.0}}}, "structure": {"origin_choice": 2, "cell": {"a": 4.697, "c": 11.368}, "sites": [["Li", "2a", 0.75, 0.25, 0], ["Ba", "2c", 0.25, 0.25, 0.2747], ["Te", "2b", 0.75, 0.25, 0.5], ["Te", "2c", 0.25, 0.25, 0.862]], "relaxed_in": "r²SCAN+rVV10", "starting_structure": "a calculated one from the Alexandria database"}, "ground_state": {"method": "r²SCAN+rVV10", "program": "dft", "energy_above_hull_meV_per_atom": 41, "magnetic_order": "none"}, "notes_on_the_results": {"notes": ["At Ba, Te1 and Te2, a coarser mesh of k-points may change the gradient by up to a quarter, or by 0.04 × 10²¹ V/m² where it is small.", "At Li the asymmetry comes out as 0.00, with Vzz along c, and 7Li's coupling and highest NQR line as 0.03 and 0.015 MHz. Only Vzz is given as a value, and it shows only that the gradient is near zero, since in a metal so small a one may be mostly the k-mesh's noise."]}, "run_times": {"this_property": ["r²SCAN+rVV10 single point with electric field gradients, 2 runs (8 atoms): 22 s (768 k-points) and 24 s (1,620 k-points) on 16 vCPUs (Intel Xeon)."]}}